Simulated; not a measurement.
{"formula": "Ti2Ni9Pd", "space_group": "P4/mmm", "property": "magnetocrystalline anisotropy and orbital moments", "method": {"name": "r²SCAN with spin–orbit coupling, in the projected form, by second variation, summed by tetrahedra, without the spins' canting", "program": "dft", "known_error": "On 20 ferromagnetic metals in our tests, given their measured structures and orders, it had the measured easy direction for 16 and the anisotropy constant within a factor of two for 10, but another order can reverse its sign. r²SCAN has no unique form for spins that can tilt. On 60 random magnets with small cells, in the DFT code but with smearing, older PAW data and coarser k-meshes, the spin–orbit part in its multicollinear form, which we trust less, differed from the projected form's by a median of 21%, and had the other sign for 6."}, "notes": ["The anisotropy is for 0 K, and includes the dipolar energy. We haven't tested the orbital moments against measurements.", "An element's sites are numbered as they come in the structure.", "The remaining notes are on the crystal's structure and ground state.", "r²SCAN can give a metal moments that are too large, or that the real one lacks, and can choose the wrong order."], "caution": "The crystal's structure or ground state is in some doubt; see the notes after the results.", "values": {"anisotropy_constant_MJ_per_m3": 0.27, "anisotropy_energy_meV_per_magnetic_atom": 0.046, "easy_axis": "c", "direction_is_clear_of_the_k_point_error": true, "spin_magnetisation_T": 0.18, "orbital_moments_μB": {"spins along c": {"Ti": -0.001, "Ni1": 0.043, "Ni3": 0.005, "Ni4": 0.029, "Pd": 0.038}, "spins along a": {"Ti": -0.003, "Ni1": 0.057, "Ni3": 0.005, "Ni4": 0.024, "Pd": 0.027}}}, "structure": {"cell": {"a": 3.583, "c": 10.754}, "sites": [["Ti", "2g", 0, 0, 0.3323], ["Ni", "1c", 0.5, 0.5, 0], ["Ni", "2e", 0, 0.5, 0.5], ["Ni", "2h", 0.5, 0.5, 0.3364], ["Ni", "4i", 0, 0.5, 0.1713], ["Pd", "1a", 0, 0, 0]], "relaxed_in": "r²SCAN", "starting_structure": "a calculated one from the Alexandria database"}, "ground_state": {"method": "r²SCAN", "program": "dft", "energy_above_hull_meV_per_atom": 69, "magnetic_order": "ferromagnetic", "kind_of_order_is_decided_in_this_method": false}, "notes_on_the_results": {"notes": ["Spin–orbit coupling is added to the collinear state by second variation. In r²SCAN the spin moments within atomic spheres are Ti −0.11, Ni1 0.71, Ni3 0.09, Ni4 0.40, Pd 0.20 μB.", "The easy axis is c. Spins at right angles to it, along a, cost 0.046 meV per magnetic atom more, so K = 0.265 MJ/m³, to within about 0.046 from the k-points and how they are summed.", "In meV per magnetic atom, the energy along a less that along c is made of +0.047 from spin–orbit coupling in second variation with smearing, +0.001 from removing the smearing and −0.002 from the dipolar fields between the atoms (without a sample's shape). Half the change in each element's spin–orbit energy is Ti +0.000, Ni +0.009, Pd +0.035. That splits what two elements cause together equally between them, and would add up to the first part if second order were exact.", "Orbital moments are means over a site's atoms, projected on orthogonalised (Löwdin) atomic orbitals, in second variation, and positive where parallel to the atom's spin.", "The anisotropy field 2|K|/M would be 3.67 T and the hardness 3.18, but no field, magnetic hardness or energy product is given as a value where μ₀M is under 0.2 T.", "The dipolar part is summed over the spin density of the run without spin–orbit coupling. It leaves out each atom's field on itself, taking an atom to be all the points that lie nearest to it.", "In its projected form, r²SCAN sees the spin density only along the direction that is being tested, so a tilt of the spins away from that direction has no exchange field. Symmetry lets the spins cant when they lie along some of these directions. The projected form leaves out the energy of that canting, which can exceed the whole anisotropy, and reverse its sign.", "The finest k-mesh has 2,304 points. The directions' energies are summed on it by tetrahedra, which have no smearing but converge more slowly with the k-mesh. The density, the spin and orbital moments and the elements' shares have a Gaussian smearing of 0.1 eV. The PAW data and the cutoff, of 528 eV, are the defaults of the DFT code.", "The remaining notes are on the crystal's structure and ground state.", "The magnetic order is undecided, since the lowest states are too close to rank with confidence."]}, "run_times": {"this_property": ["r²SCAN single point (12 atoms, 288 k-points, spin-polarised): 30 s on 4 vCPUs (Intel Xeon).", "NumPy and SciPy, dipolar sum over the spin density: 6 s on 4 vCPUs (Intel Xeon).", "r²SCAN single point with force-theorem magnetic anisotropy, continued from the converged state (12 atoms, 288 k-points, 2,304-point k-mesh for the non-self-consistent bands, spin-polarised): 4.8 min on 4 vCPUs (Intel Xeon).", "Together these used 22 vCPU-minutes."]}}